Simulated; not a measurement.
{"formula": "CaFeCoAs2", "space_group": "I-4m2", "property": "relaxed structure and formation energy", "method": {"name": "r²SCAN", "program": "dft", "known_error": "On magnetic metals in our tests, it missed measured formation enthalpies by 0.08 eV per atom and volumes by 2% on average. Its competing phases and elements may have used any of our builds. Put on one zero, their energies agreed within 0.13 meV per atom in nine of ten, but about one magnetic run in fifty ended in another state."}, "notes": ["A learned potential took the relaxation's first steps, and DFT finished it. No distortion of lower symmetry was looked for, except any that an order of spins or orbitals brings, so the crystal may be unstable against one.", "The hull is built from a list of measured and predicted phases of these elements, in the same method. Most of those were relaxed by a learned potential and then loosely by DFT, which in a few left the potential's cell as it was.", "In our tests the cohesive energies of 22 transition metals missed by 0.4 eV per atom on average, and a compound carries its elements' errors in proportion.", "The states at the Fermi level are averaged over about 0.1 eV.", "Our list of phases has no other structure of this formula, so none was compared.", "r²SCAN puts the magnetic metals Cr, Fe and Co too low in energy beside many of their compounds, so one that has been made can seem unstable, most of all where that element is among its competing phases. In our tests, the formation energies of CoSb, Co₂P, Zr₂Co, HfCo₂, FeGe, FeSi and Cr₃Si lay about 0.1 to 0.2 eV per atom above measured ones, but those of Pt's alloys with Cr or Fe (CrPt₃, FePt, FePt₃ and Fe₃Pt) lay about as far below.", "r²SCAN can give a metal moments that are too large, or that the real one lacks, and can choose the wrong order."], "structure": {"cell": {"a": 3.948, "c": 11.302}, "sites": [["Ca", "2a", 0, 0, 0], ["Fe", "2c", 0, 0.5, 0.25], ["Co", "2d", 0, 0.5, 0.75], ["As", "4e", 0, 0, 0.3643]], "relaxed_in": "r²SCAN", "before_relaxation": {"source": "a calculated one from the Alexandria database", "space_group": "I-4m2", "cell": {"a": 3.879, "c": 11.229}, "sites": [["Ca", "2a", 0, 0, 0], ["Fe", "2c", 0, 0.5, 0.25], ["Co", "2d", 0, 0.5, 0.75], ["As", "4e", 0, 0, 0.3627]]}}, "values": {"formation_energy_eV_per_atom": -0.558, "energy_above_hull_meV_per_atom": 98, "cohesive_energy_eV_per_atom": 4.0, "band_gap_eV": 0.0, "states_at_fermi_level_per_eV_per_atom": 0.49, "unenhanced_sommerfeld_coefficient_mJ_per_K2_per_mol_of_atoms": 1.14, "density_g_per_cm3": 5.74, "volume_Å3_per_atom": 17.61, "magnetic_order": "antiferromagnetic", "kind_of_order_is_decided_in_this_method": true, "net_moment_μB_per_formula_unit": 0.0, "dimensions_of_bonding": 3, "is_polar": false, "nearest_neighbours_Å": {"Co–As": 2.36, "Fe–As": 2.36, "Ca–As": 3.18}, "neighbours": {"Ca": "8 As at 3.18 Å [distorted CaAs₈ cube]", "Fe": "4 As at 2.36 Å and 4 Co at 2.79 Å [FeAs₄ tetrahedron, angles 107 to 114°]", "Co": "4 As at 2.36 Å and 4 Fe at 2.79 Å [CoAs₄ tetrahedron, angles 107 to 114°]", "As": "2 Fe at 2.36 Å, 2 Co at 2.36 Å and 4 Ca at 3.18 Å"}, "shortest_distances_of_other_pairs_Å": {"Ca–Fe": 3.45, "Ca–Co": 3.45, "Ca–Ca": 3.95, "Fe–Fe": 3.95, "Co–Co": 3.95}, "lowest_mixture_of_other_formulas": [{"formula": "CaAs", "space_group": "P-62m", "share_of_atoms": 0.36, "formation_energy_eV_per_atom": -1.288, "structure_is_from": "the Materials Project"}, {"formula": "Fe9Co7", "space_group": "Pm-3m", "share_of_atoms": 0.32, "formation_energy_eV_per_atom": -0.205, "structure_is_from": "the Materials Project"}, {"formula": "CoAs3", "space_group": "Im-3", "share_of_atoms": 0.24, "formation_energy_eV_per_atom": -0.285, "structure_is_from": "the Materials Project"}, {"formula": "CaFeAs2", "space_group": "P2_1/m", "share_of_atoms": 0.08, "formation_energy_eV_per_atom": -0.736, "structure_is_from": "our own calculations"}], "energy_above_that_mixture_meV_per_atom": 98}, "notes_on_the_results": {"notes": ["Through its 8 As, Ca shares faces with 4 Ca, edges with 4 Ca, 4 Fe and 4 Co, and corners with 8 Fe and 8 Co. Through its 4 As, Fe shares edges with 4 Ca and 4 Co, and corners with 8 Ca and 4 Fe (Fe–As–Fe 114°). Through its 4 As, Co shares edges with 4 Ca and 4 Fe, and corners with 8 Ca and 4 Co (Co–As–Co 114°).", "The formation energy is relative to fcc Ca, ferromagnetic bcc Fe, ferromagnetic fcc Co (lower in r²SCAN than its usual form) and black As (not its usual form)."]}, "run_times": {"relaxation_and_ground_state": ["The learned potential PET-OMat, first guess at the structure, which DFT may not use (5 atoms): 9 s on 4 vCPUs (AMD EPYC).", "r²SCAN single point, 15 runs: from 6 s (5 atoms, 512 k-points, light settings) to 42 s (10 atoms, 256 k-points, spin-polarised, light settings) on 4 vCPUs (AMD EPYC), summing to 5.0 min.", "r²SCAN single point, 6 runs (spin-polarised): from 14 s (10 atoms, 288 k-points, light settings) to 33 s (20 atoms, 128 k-points, light settings) on 16 vCPUs (AMD EPYC), summing to 2.0 min.", "r²SCAN relaxation, with its SCF unconverged (5 atoms, 512 k-points, spin-polarised, 5 steps): 10 min on 4 vCPUs (AMD EPYC).", "r²SCAN relaxation (5 atoms, 512 k-points, spin-polarised, 6 steps): 2.4 min on 16 vCPUs (AMD EPYC).", "r²SCAN relaxation, 3 runs (10 atoms, 256 k-points, spin-polarised): from 7 s (2 steps) to 22 s (6 steps) on 16 vCPUs (AMD EPYC), summing to 48 s.", "r²SCAN relaxation (5 atoms, 512 k-points, 6 steps): 17 s on 4 vCPUs (AMD EPYC).", "r²SCAN single point with band energies (10 atoms, 560 k-points, bands at 207 k-points, spin-polarised): 43 s on 16 vCPUs (AMD EPYC).", "Together these used 2.6 vCPU-hours."]}}